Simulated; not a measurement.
{"material": "Ruddlesden–Popper Sr₃Ti₂O₇ with 1 Hf for Ti in 2 formula units, stress-free", "wanted": "its permittivity, soft modes and gap, as a capacitor's dielectric", "series": ["Ruddlesden–Popper Sr₃Ti₂O₇ with 1 M for Ti in 2 formula units, stress-free: M changes", "Ruddlesden–Popper Sr₃Ti₂O₇ with n times 1 Hf for Ti, in the lowest arrangement found, stress-free: the share changes"], "method": "Plane-wave PAW DFT in VASP 6.6.1 (a patched build, r10), at 0 K and without spin, in a neutral periodic cell, Sr₆Ti₃HfO₁₄. It has a cutoff of 600 eV, mostly the GW potentials, a correction for Pulay stress, and 16 k-points, moved a quarter of a step off Γ. The learned potential PET-MAD searched for distortions from 34 shaken starts, and PBEsol relaxed its lowest minimum. Each functional relaxed the atoms and the lattice itself, and went on downhill wherever a vibration at Γ was unstable, alone or with a strain, whose stiffness was taken from the learned potential. So only distortions with this cell's period were tried. Force constants are by central differences: along all 69 directions in PBEsol, and along the soft and polar ones (16 in r²SCAN+rVV10 and 18 in the LDA) in the others, with PBEsol's between the rest. Optical permittivities and Born charges are by perturbation theory, which VASP doesn't have for meta-GGAs. So each permittivity that is labelled r²SCAN+rVV10 has that functional's structure and forces, but PBEsol's optical part and Born charges on that structure. For fields of 1 MV/cm, the atoms are relaxed at fixed strain under the field's forces on their zero-field Born charges, with the symmetry that the field leaves. Gaps are on a finer mesh through Γ. A hybrid's is for the r²SCAN+rVV10 structure, as PBEsol's gap there plus the hybrid's change from it on a coarse mesh. The dielectric-dependent hybrid is PBE0 with its share of exact exchange set to 1 over PBEsol's mean optical permittivity there.", "definitions": "Permittivities are relative and at fixed strain, for one domain with classical ions at 0 K, and have no part from moving walls, hopping defects or carriers. a, b and c are the conventional axes of the ideal Ruddlesden–Popper structure, as this cell deforms them. Where it shears them, values along a, b and c are along the three perpendicular directions that lie nearest to them. A mean is a third of the trace. A numerical range is for every force constant being 0.1 eV/Å² stiffer or softer, and a permittivity is given as over a value where a direction that carries a dipole is too flat to resolve. The permittivity between two fields is the change in electric displacement over the change in field, each applied to the relaxed cell. An axis's soft mode is the lowest transverse vibration that gives at least a tenth of the ions' permittivity along it, or else the one that gives most. Where several give about a tenth, a slight change in the forces can change which that is. A negative frequency is an imaginary one. A polar distortion is one that allows a polarisation which the ions on their ideal sites wouldn't, and may be only a dopant's off-centring. Shifts are from the nearest ideal sites, less the anions' mean shift. Their polarisation has no part from the electrons, and includes that of the atoms that move around a dopant or vacancy, which isn't ferroelectricity. Space groups hold within 0.012 Å, and coordinations are Hoppe's effective ones. A cell's framework is the bonds of the cations on Ti's sites, up to 1.3 times each one's mean length. The cell counts as its phase while it keeps most of the ideal framework's bonds, gains few others, and keeps roughly its shape, so it may be tilted, distorted, or rebuilt around a dopant.", "known_errors": ["Against measurements, where the first method is judged by marks that were set beforehand. In these checks alone, a cell with any polar distortion counts as having a 1/ε of 0, since none of the measured crystals is ferroelectric.", "1/ε of titanates and KTaO₃ at room temperature, in r²SCAN+rVV10, PBEsol and the LDA: 5 values are off by a mean 46%, 61% and 32%, or with signs −43%, −61% and −12% (mark 20%). That misses. Scored again afterwards, with each polar cell's own permittivity: 5 values are off by a mean 36%, 42% and 32%, or with signs −33%, −41% and −12%.", "1/ε of rutile, titanates and BaZrO₃ under 50 K, in r²SCAN+rVV10, PBEsol and the LDA: 6 values are off by a mean 32%, 49% and 31%, or with signs −27%, −49% and −2.7% (mark 20%). That misses.", "1/ε between undoped oxides or their axes, in r²SCAN+rVV10, PBEsol and the LDA: 20 changes are off by 23%, 24% and 26% of their mean size (mark 50%); the sign is right in 20, 20 and 20 of 20 (mark 80%). That passes. Scored again afterwards, with each polar cell's own permittivity: 20 changes are off by 24%, 26% and 26% of their mean size; the sign is right in 20, 19 and 20 of 20.", "1/ε with doping or alloying, in rutile, perovskites and MgO, where Al in rutile has only a sign, in r²SCAN+rVV10, PBEsol and the LDA: 7 changes are off by 132%, 122% and 136% of their mean size (mark 50%); the sign is right in 8, 5 and 7 of 10 (mark 80%). That misses. Scored again afterwards, with each polar cell's own permittivity: 7 changes are off by 62%, 72% and 63% of their mean size; the sign is right in 8, 6 and 7 of 10.", "Whether a crystal, alloy or strained film is ferroelectric when cold, in r²SCAN+rVV10, PBEsol and the LDA: it's right in 17, 15 and 17 of 19 (mark 80%). That passes.", "SrTiO₃'s permittivity between ±1 MV/cm at room temperature, from a fit that is probably extrapolated, and which of two directions in rutile a field lowers more, in r²SCAN+rVV10, PBEsol and the LDA: 1 value is off by 39%, 54% and 17%, or with signs 39%, 54% and 17% (mark 30%); the sign is right in 1, 1 and 1 of 1 (mark 100%). That misses.", "Undoped oxides' soft modes at room temperature, in r²SCAN+rVV10, PBEsol and the LDA: 11 values are off by a mean 17%, 27% and 15%, or with signs −14%, −27% and −9% (mark 15%). That misses.", "Undoped oxides' lattice constants at room temperature, in r²SCAN+rVV10, PBEsol and the LDA: 12 values are off by a mean 0.2%, 0.3% and 1.2%, or with signs −0.2%, −0.3% and −1.2% (mark 0.5%). That passes.", "Undoped oxides' optical permittivity, which for the first method is PBEsol's on its structure, in r²SCAN+rVV10, PBEsol and the LDA: 7 values are off by a mean 15%, 16% and 15%, or with signs 15%, 16% and 15% (mark 10%). That misses.", "Undoped oxides' gaps, mostly optical ones, in HSE06, the dielectric-dependent hybrid, r²SCAN+rVV10, PBEsol and the LDA: 18 values are off by a mean 8%, 6%, 29%, 42% and 40%, or with signs −2.6%, 3.0%, −29%, −42% and −40% (mark 10%); 11 changes are off by 38%, 20%, 38%, 48% and 43% of their mean size (mark 50%); the sign is right in 10, 11, 10, 9 and 10 of 11 (mark 80%). That passes.", "A ferroelectric cell's permittivity is that of one frozen domain. So a dopant or strain that makes it more polar can lower it here, and yet raise it at room temperature, by bringing the Curie point nearer. No such permittivity has a check against measurements.", "A finer k-mesh moved a soft mode's force constant by up to 0.1 eV/Å² in rutile, anatase and SrTiO₃, which is about 3% of a permittivity of 100, and 30% of one of 1,000. Equivalent axes can differ by as much. Four cases were repeated whole on finer meshes, which moved their gaps by under 1%.", "In the first 63 repeats in Quantum ESPRESSO, with other potentials, PBEsol's 1/ε differed by a median 3%. Soft crystals differed more: KTaO₃'s permittivity was about 330 here and 2,500 there, and BaO's 109 and 75.", "A doped cell is one arrangement, and not an average over them. So the arrangement, and the cell's shape, can decide the sign of a change, and of a trend with the share.", "The learned potential slightly favours polar forms. Of the first 135 cells that were searched again from another seed, two ended lower, by 1 and 4 meV per formula unit. "], "doubts": ["Some of these results are doubtful; see the notes after them."], "static_permittivity_along_a_b_c": {"r²SCAN+rVV10": [164, 165, 26.4], "PBEsol": [317, 341, 27.7], "LDA": [120, 122, 25.2]}, "mean_static_permittivity": {"r²SCAN+rVV10": 118, "PBEsol": 229, "LDA": 88.9}, "principal_static_permittivities": {"r²SCAN+rVV10": [26.4, 164, 165], "PBEsol": [27.7, 286, 372], "LDA": [25.2, 118, 123]}, "optical_permittivity_along_a_b_c": {"PBEsol on the r²SCAN+rVV10 structure": [5.15, 5.15, 4.98], "PBEsol": [5.15, 5.15, 4.99], "LDA": [5.16, 5.17, 5.01]}, "along b (the most polarisable axis in PBEsol)": {"static_permittivity's_numerical_range": {"r²SCAN+rVV10": [147, 191], "PBEsol": [231, "no upper bound"], "LDA": [109, 139]}, "permittivity_between_fields_of_±1_MV_per_cm": {"r²SCAN+rVV10": 99.1, "PBEsol": 118, "LDA": 94.2}, "polarisation_gained_in_each_field_uC_per_cm2": {"r²SCAN+rVV10": [8.69, 8.69], "PBEsol": [10.36, 10.36], "LDA": [8.26, 8.26]}, "energy_stored_in_each_field_J_per_cm3": {"r²SCAN+rVV10": [3.58, 3.58], "PBEsol": [3.83, 3.83], "LDA": [3.69, 3.69]}}, "soft_mode_along_a_b_c_per_cm": {"r²SCAN+rVV10": [63, 63, 214], "PBEsol": [17, 17, 207], "LDA": [76, 78, 219]}, "its_share_of_the_ions'_permittivity": {"r²SCAN+rVV10": [0.21, 0.19, 0.22], "PBEsol": [0.19, 0.27, 0.26], "LDA": [0.14, 0.18, 0.26]}, "the_cell's_lowest_and_highest_optical_vibration_per_cm": {"PBEsol": [17, 832]}, "gap_eV": {"r²SCAN+rVV10": 2.41, "PBEsol": 2.0, "LDA": 2.01, "HSE06": 3.54, "dielectric-dependent hybrid": 3.78}, "dielectric-dependent_hybrid's_share_of_exact_exchange": 0.196, "space_group": {"r²SCAN+rVV10": "C2, whose arrangement is itself polar", "PBEsol": "C2, whose arrangement is itself polar", "LDA": "C2, whose arrangement is itself polar"}, "a_b_c_A": {"r²SCAN+rVV10": [3.924, 3.924, 20.587], "PBEsol": [3.918, 3.918, 20.544], "LDA": [3.878, 3.878, 20.379]}, "angles_deg": {"r²SCAN+rVV10": [90.0, 90.0, 90.0], "PBEsol": [90.0, 90.0, 90.0], "LDA": [90.0, 90.0, 90.0]}, "volume_per_formula_unit_A3": {"r²SCAN+rVV10": 158.5, "PBEsol": 157.68, "LDA": 153.25}, "mean_polar_shift_of_Ti_along_a_b_c_A": {"r²SCAN+rVV10": [0.0, 0.0, -0.008], "PBEsol": [0.0, 0.0, -0.007], "LDA": [0.0, 0.0, -0.008]}, "polarisation_of_the_ions'_shifts_by_formal_charges_uC_per_cm2": {"r²SCAN+rVV10": 1.2, "PBEsol": 1.5, "LDA": 1.5}, "mean_angle_at_the_anions_that_join_octahedra_deg": {"r²SCAN+rVV10": 172.0, "PBEsol": 171.2, "LDA": 170.6}, "what_explains_them_in_r²SCAN+rVV10": {"by_element": {"Sr": {"mean_bond_A": 2.69, "shortest_bond_A": 2.451, "coordination": 9.2, "largest_shift_A": 0.11, "mean_PBEsol_born_charge_along_a_b_c_e": [2.42, 2.42, 2.71]}, "Hf": {"mean_bond_A": 2.053, "shortest_bond_A": 2.043, "coordination": 6.0, "largest_shift_A": 0.03, "mean_PBEsol_born_charge_along_a_b_c_e": [6.34, 6.34, 5.48]}, "Ti": {"mean_bond_A": 1.957, "shortest_bond_A": 1.93, "coordination": 6.0, "largest_shift_A": 0.07, "mean_PBEsol_born_charge_along_a_b_c_e": [6.78, 6.78, 5.71]}, "O": {"largest_shift_A": 0.31, "mean_PBEsol_born_charge_along_a_b_c_e": [-2.94, -2.94, -2.77]}}, "framework's_bonds": {"ideal": 24, "lost": 0, "new": 0}, "valence_edge": {"over_the_mean_potential_at_the_oxygen_cores_eV": 121.9, "elements'_shares": {"O": 0.98}}, "conduction_edge": {"over_the_mean_potential_at_the_oxygen_cores_eV": 124.31, "elements'_shares": {"Ti": 0.95}}}, "changes": {"from": "Ruddlesden–Popper Sr₃Ti₂O₇, stress-free", "1000 over the mean static permittivity": {"r²SCAN+rVV10": -1.5, "PBEsol": -2.8, "LDA": 0.0, "methods_agree_on_the_sign": "too close to tell"}, "the permittivity between fields of ±1 MV/cm along the most polarisable axis": {"r²SCAN+rVV10": -13.9, "PBEsol": -18.0, "LDA": -11.8, "methods_agree_on_the_sign": "yes"}, "the gap, in eV": {"r²SCAN+rVV10": 0.06, "PBEsol": 0.08, "LDA": 0.1, "HSE06": 0.07, "dielectric-dependent hybrid": 0.17, "methods_agree_on_the_sign": "yes"}}, "r²SCAN+rVV10_structure": {"cell_A": [[3.924, 3.924, 0.0], [3.924, -3.924, 0.0], [-1.962, -1.962, -10.294]], "fractional_positions": {"Sr": "0.1826 0.5000 0.3653; 0.0034 0.5000 0.0067; 0.6837 0.0000 0.3674; 0.3114 0.0000 0.6227; 0.5034 0.0000 0.0068; 0.8120 0.5000 0.6241", "Hf": "0.4030 0.5000 0.8060", "Ti": "0.0967 0.0000 0.1935; 0.9017 0.0000 0.8034; 0.5990 0.5000 0.1981", "O": "0.1078 0.2820 0.8089; 0.1862 0.7966 0.8085; 0.3018 0.5000 0.6037; 0.3505 0.2470 0.1938; 0.6223 0.2034 0.8085; 0.1922 0.0000 0.3843; 0.8062 0.0000 0.6124; 0.0016 0.0000 0.0032; 0.3443 0.7469 0.1937; 0.7011 0.7180 0.8089; 0.8433 0.7530 0.1938; 0.8494 0.2531 0.1937; 0.6930 0.5000 0.3860; 0.5034 0.5000 0.0067"}}, "notes_on_the_results": {"doubts": ["In PBEsol a vibration that carries a dipole is so soft that the static permittivity along b (the most polarisable axis in PBEsol) is uncertain by more than 20%.", "In r²SCAN+rVV10, PBEsol and the LDA the cell is polar, so its permittivity may be a frozen ferroelectric's, and far from that at room temperature.", "In PBEsol and the LDA a vibration is so flat that the space group, and the directions of any tilts or polarisation, aren't settled."]}, "run_times": ["a search with the learned potential PET-MAD (24 atoms): 127 s on 16 vCPUs (AMD EPYC).", "PBEsol relaxation in VASP, 2 runs (24 atoms): 219 to 320 s each on 16 vCPUs (Intel Xeon).", "PBEsol forces on displaced atoms in VASP, 8 runs (24 atoms): 726 to 1,874 s each on 16 vCPUs (AMD EPYC, Intel Xeon).", "r²SCAN+rVV10 relaxation in VASP (24 atoms): 1,552 s on 16 vCPUs (AMD EPYC).", "PBEsol permittivity and Born charges by perturbation theory in VASP, 2 runs (24 atoms): 870 to 1,323 s each on 16 vCPUs (AMD EPYC).", "r²SCAN+rVV10 forces on displaced atoms in VASP, 7 runs (24 atoms): 844 to 1,272 s each on 16 vCPUs (AMD EPYC).", "r²SCAN+rVV10 relaxation under constant forces in VASP, 2 runs (24 atoms): 1,244 to 1,523 s each on 16 vCPUs (AMD EPYC, Intel Xeon).", "r²SCAN+rVV10 levels on a fine mesh in VASP (24 atoms): 348 s on 16 vCPUs (AMD EPYC).", "PBEsol relaxation under constant forces in VASP (24 atoms): 709 s on 16 vCPUs (Intel Xeon).", "PBEsol levels on a fine mesh in VASP, 2 runs (24 atoms): 163 to 263 s each on 16 vCPUs (AMD EPYC).", "LDA relaxation in VASP (24 atoms): 355 s on 16 vCPUs (AMD EPYC).", "LDA forces on displaced atoms in VASP, 4 runs (24 atoms): 452 to 979 s each on 16 vCPUs (AMD EPYC, Intel Xeon).", "LDA permittivity and Born charges by perturbation theory in VASP (24 atoms): 944 s on 16 vCPUs (AMD EPYC).", "LDA relaxation under constant forces in VASP (24 atoms): 444 s on 16 vCPUs (AMD EPYC).", "LDA levels on a fine mesh in VASP (24 atoms): 142 s on 16 vCPUs (AMD EPYC).", "HSE06 single point in VASP (24 atoms): 1,265 s on 32 vCPUs (AMD EPYC).", "dielectric-dependent hybrid single point in VASP (24 atoms): 1,126 s on 32 vCPUs (AMD EPYC)."]}